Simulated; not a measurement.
{"formula": "Ti6Co5", "space_group": "Cmmm", "property": "magnetic moments under pressure", "method": {"name": "r²SCAN, from cells of slightly less and more volume with the shape and atoms relaxed, at 0 K", "program": "dft", "known_error": "In our tests of r²SCAN on three strongly magnetic metals, the net moment's fall with pressure was within 12% of the measured one in two of them, but three times too small in YFe₂, and in 29 crystals whose d ln m/d ln V was 1 or more, another meta-GGA found no magnetic order in half, and typically differed by a factor of two in the rest."}, "notes": ["The remaining notes are on the crystal's structure and ground state.", "r²SCAN puts the magnetic metals Cr, Fe and Co too low in energy beside many of their compounds, so one that has been made can seem unstable, most of all where that element is among its competing phases.", "r²SCAN can give a metal moments that are too large, or that the real one lacks, and can choose the wrong order."], "structure": {"cell": {"a": 4.176, "b": 12.497, "c": 5.913}, "sites": [["Ti", "4k", 0, 0, 0.2601], ["Ti", "8n", 0, 0.3384, 0.2547], ["Co", "2b", 0.5, 0, 0], ["Co", "4i", 0, 0.1686, 0], ["Co", "4j", 0, 0.1715, 0.5]], "relaxed_in": "r²SCAN", "starting_structure": "a calculated one from the Alexandria database"}, "values": {"log_moment_slope_with_log_volume": 3.18, "hydrostatic_bulk_modulus_GPa": 142}, "ground_state": {"method": "r²SCAN", "program": "dft", "energy_above_hull_meV_per_atom": 101, "magnetic_order": "ferromagnetic"}, "notes_on_the_results": {"notes": ["With 2% less and more volume (steps of 0.02 in ln V), and the shape and atoms relaxed, in the same magnetic order, the pressure changes by +2.96 and −2.71 GPa, which is a bulk modulus of 142 GPa. Each 1% of volume changes a by 0.33%, b by 0.34% and c by 0.33%.", "The integral of the spin density's size, which is 0.86 μB per atom, changes by −6.38% when squeezed and by +6.34% when stretched, so d ln m/d ln V is 3.18. The net moment changes by +0.019 and −0.022 μB per formula unit."]}, "run_times": {"this_property": ["r²SCAN relaxation in a fixed cell, 6 runs (11 atoms, 560 k-points, spin-polarised): from 31 s (1 step) to 1.7 min (4 steps) on 16 vCPUs (Intel Xeon), summing to 6.2 min."]}}